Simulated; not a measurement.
{"formula": "Ba5Er2Al2ZrO13", "space_group": "P6_3/mmc", "property": "surface energy and band edges", "of": {"face": "(1 0 -1 2)", "termination": "Er, with BaO at 0.18 Å beneath it as cut"}, "method": {"name": "r²SCAN on a slab", "program": "our DFT code"}, "notes": ["The slab is bare and stoichiometric. A learned potential (PET-OMat) chose its cut and starting positions, from which r²SCAN relaxed it, with its middle held.", "The remaining notes are on the crystal's structure and ground state.", "Er is calculated as trivalent, with its 4f electrons held in the core, so their moment and levels are left out. Its PAW file is pslibrary's, regenerated with an added f projector that was set by agreement with VASP.", "The gap in r²SCAN is usually too narrow, but the 4f levels that are left out, above all Pr's and Tb's, can really lie inside a wide gap, and make the real one narrower still."], "caution": "Some of these results are doubtful; see the notes after them.", "values": {"surface_energy_J_per_m2": null, "ionisation_energy_eV": null, "electron_affinity_eV": null}, "structure": {"cell": {"a": 5.951, "c": 24.916}, "sites": [["Ba", "2c", "1/3", "2/3", 0.25], ["Ba", "4e", 0, 0, 0.1374], ["Ba", "4f", "1/3", "2/3", 0.5417], ["Er", "4f", "1/3", "2/3", 0.1037], ["Al", "4f", "1/3", "2/3", 0.6808], ["Zr", "2a", 0, 0, 0], ["O", "2d", "1/3", "2/3", 0.75], ["O", "12k", 0.1627, 0.3254, 0.0503], ["O", "12k", 0.4949, 0.9898, 0.658]], "relaxed_in": "r²SCAN", "starting_structure": "a measured one from the Crystallography Open Database", "slab": {"atoms": 230, "thickness_A": 23.8, "surface_cell": {"a": 5.95, "b": 26.96, "gamma": 90.0}}}, "ground_state": {"method": "r²SCAN", "program": "our DFT code", "energy_above_hull_meV_per_atom": 10, "magnetic_order_without_4f_moments": "none"}, "notes_on_the_results": {"notes": ["More than 3.5 Å below the face, neighbouring atoms move 0.5 Å against each other as the slab relaxes, so it may no longer be a piece of this crystal. So its figures are unreliable, and none is given as a value.", "The cut breaks 16.2 Ba–O (2.89 to 3.34 Å), 5.0 Er–O (2.21 to 2.23 Å) and 1.2 Al–O (1.76 Å) bonds per nm², besides 1.2 Ba–O (3.44 Å) contacts, for the two new faces together."], "on_the_method": {"known_error": "None applies, since it gives no value."}}, "run_times": {"this_property": ["The learned potential PET-OMat, first guess at the structure, which DFT may not use (46 atoms): 13 s on 4 vCPUs (Intel Xeon).", "The learned potential PET-OMat, screening and relaxations of candidate slabs, 5 runs: from 17 s (at most 128 atoms) to 13 min (at most 200 atoms, 8 faces) on 16 vCPUs (AMD EPYC), summing to 26 min.", "Our DFT code, r²SCAN single point, 12 runs: from 9 s (46 atoms, 16 k-points, cell with vacuum) to 4.0 min (230 atoms, 4 k-points, cell with vacuum) on 16 vCPUs, summing to 13 min.", "Our DFT code, r²SCAN single point, 4 runs (46 atoms): from 19 s (16 k-points) to 73 s (24 k-points) on 4 vCPUs (Intel Xeon), summing to 3.0 min.", "Our DFT code, r²SCAN relaxation in a fixed cell, 8 runs (cell with vacuum): from 18 s (46 atoms, 9 k-points, 7 steps) to 6.0 min (230 atoms, 3 k-points, 9 steps) on 16 vCPUs, summing to 13 min.", "Our DFT code, r²SCAN single point with band energies, 4 runs (cell with vacuum): from 80 s (92 atoms, 16 k-points, bands at 12 k-points) to 8.8 min (184 atoms, 8 k-points, bands at 18 k-points) on 16 vCPUs, summing to 16 min.", "Our DFT code, r²SCAN single point with band energies (46 atoms, 16 k-points, bands at 1 k-point): 20 s on 4 vCPUs (Intel Xeon).", "Our DFT code, HSE06 single point with band energies (46 atoms, 16 k-points, bands at 2 k-points): 3.6 min on 32 vCPUs (Intel Xeon).", "Our DFT code, HSE06 single point (46 atoms, 9 k-points, cell with vacuum): 13 min on 16 vCPUs (Intel Xeon).", "Our DFT code, HSE06 single point, 2 runs (92 atoms, cell with vacuum): 60 min (3 k-points) and 2.2 h (6 k-points) on 32 vCPUs (Intel Xeon).", "Together these used 126 vCPU-hours.", "These runs were for 4 cuts of its faces together."]}}